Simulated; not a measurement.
{"formula": "HfMn2Al10", "space_group": "Cmcm", "property": "magnetic ground state among collinear orders", "method": {"name": "r²SCAN", "program": "dft", "known_error": "On metals of V to Ni other than oxides and halides in our tests, it told rightly whether a magnet has a net moment or is an antiferromagnet in 82 of 96, made strong magnets' net moments 14% too large on average, and gave moments to 13 of 22 that have no magnetic order. Its competing phases and elements may have used any of our builds. Put on one zero, their energies agreed within 0.13 meV per atom in nine of ten, but about one magnetic run in fifty ended in another state."}, "notes": ["The moments are spins alone, and a site's is that within a sphere whose radius is about 0.4 of its atom's shortest bond.", "A label such as Al1 counts that element's sites, in the structure's order.", "The values with spin–orbit coupling rest on a further run, with no atom moved and the spins started along c. All the others leave it out.", "Plain r²SCAN's moments in the antiferromagnetic metals that we tested were about right where the measured ones are large, but 1 to 2 μB too high where those are about 2 μB or less. Plain r²SCAN also gives moments, small or large, to many metals that have no magnetic order."], "caution": "Some of these results are doubtful; see the notes after them.", "structure": {"cell": {"a": 8.878, "b": 10.101, "c": 8.895}, "sites": [["Hf", "4c", 0, 0.1369, 0.25], ["Mn", "8d", 0.25, 0.25, 0], ["Al", "8e", 0.2288, 0, 0], ["Al", "8f", 0, 0.1444, 0.5952], ["Al", "8f", 0, 0.3718, 0.0405], ["Al", "8g", 0.1549, 0.6308, 0.25], ["Al", "8g", 0.2224, 0.3628, 0.25]], "relaxed_in": "r²SCAN", "starting_structure": "a calculated one from the Alexandria database"}, "values": {"magnetic_order": "antiferromagnetic", "kind_of_order_is_decided_in_this_method": true, "net_moment_μB_per_formula_unit": 0.0, "site_moments_μB": {"Mn": [2.08, -2.08], "Al1": [0.04, -0.04]}, "with_spin_orbit": {"sizes_of_spin_moments_μB": {"Mn": 2.08}}, "without_it_on_the_same_k_points": {"sizes_of_spin_moments_μB": {"Mn": 2.08}}, "list_of_orders": [{"order": "the ground state's order (spins opposed in all of the Mn–Mn pairs at 4.41 Å and all at 4.43 Å)", "energy_meV_per_magnetic_atom": -9.2}, {"order": "spins opposed in all of the Mn–Mn pairs at 4.41 Å and half at 4.43 Å", "energy_meV_per_magnetic_atom": -8.2}, {"order": "spins opposed in all of the Mn–Mn pairs at 4.41 Å and none at 4.43 Å", "energy_meV_per_magnetic_atom": -0.9}, {"order": "parallel spins (1.5 μB on Mn)", "energy_meV_per_magnetic_atom": 0}]}, "ground_state": {"method": "r²SCAN", "program": "dft", "energy_above_hull_meV_per_atom": 60}, "notes_on_the_results": {"notes": ["By their coarse meshes of k-points, the list's energies can be several meV off.", "Spins are opposed in all of the Mn–Mn pairs at 4.44 Å and in none at 5.05 Å. The spins form alternating (101) layers, 3.1 Å apart.", "This is the lowest state found from 20 collinear starts. The list's distances and energies, per Mn, are from rougher runs with fewer k-points, on the structure relaxed from parallel spins. With the two compared states relaxed and with the full k-points, this state lies 16.0 meV per Mn below parallel spins. The list leaves out further states, from +3.8 up."]}}